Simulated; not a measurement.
{"formula": "CaCO3", "space_group": "R-3c", "property": "relaxed structure and ground state", "method": {"name": "r²SCAN", "program": "VASP 6.6.1", "in_general": "The crystal is relaxed with density functional theory in VASP, a plane-wave PAW code, using r²SCAN, a meta-GGA functional, with spin. DFT starts from a learned potential's guess (PET-MAD or PET-OMat) where that lies near the starting structure, and from the starting structure too where the guess goes far. A few collinear magnetic orders are tried wherever a moment survives, and the relaxation keeps the starting symmetry unless such an order lowers it. All this is at 0 K, for perfectly ordered crystals, without zero-point energy, spin–orbit coupling, a Hubbard U or long-range dispersion forces. VASP gives the energies, forces and stresses, and our own optimiser moves the atoms and the cell, with the stress corrected for the finite cutoff."}, "values": {"volume_Å3_per_atom": 12.23, "density_g_per_cm3": 2.72, "formation_energy_eV_per_atom": -2.434, "cohesive_energy_eV_per_atom": 6.06, "band_gap_eV": 5.77, "least_direct_gap_eV": 5.87, "magnetic_order": "none"}, "structure": {"cell": {"a": 4.997, "c": 16.972}, "sites": [["Ca", "6b", 0, 0, 0], ["C", "6a", 0, 0, 0.25], ["O", "18e", 0.2575, 0, 0.25]], "relaxed_in": "r²SCAN", "starting_structure": "a measured one from the Crystallography Open Database", "before_relaxation": {"space_group": "R-3c", "cell": {"a": 4.988, "c": 17.061}, "sites": [["Ca", "6b", 0, 0, 0], ["C", "6a", 0, 0, 0.25], ["O", "18e", 0.2567, 0, 0.25]]}}, "measured": ["Measured at 297 K: a = 4.988 Å and c = 17.061 Å (Markgraf and Reeder, American Mineralogist 70, 590, 1985; COD 9000965). The relaxed volume is 0.2% smaller. In the measured cell, the relaxed fractional coordinates put every atom within 0.01 Å of its measured place."], "notes_on_the_results": {"notes": ["Relaxed CaCO₃: space group R-3c, 10 atoms in the primitive cell, 12.23 Å³ per atom, 2.72 g/cm³", "Neighbours: Ca has 6 O at 2.36 Å [CaO₆ octahedron]. C has 3 O at 1.29 Å. O has 1 C at 1.29 Å and 2 Ca at 2.36 Å.", "Formation energy: −2.434 eV per atom, from fcc Ca (space group Fm-3m), graphite (space group P6_3/mmc) and O₂ molecules.", "Magnetism: no moments survive from a start with parallel spins.", "Band gap (r²SCAN): 5.77 eV, indirect, from the zone-boundary point k = (0, 0.5, 1) to a point near k = (0, 0, 1). The least direct gap is 5.87 eV, at the zone-boundary point k = (0, 0.5, 1). Here k is in the reciprocal axes of the conventional cell."]}, "run_times": {"this_calculation": ["VASP, r²SCAN single point, 2 runs (10 atoms): 74 s (50 k-points, spin-polarised, light settings) and 81 s (196 k-points) on 4 vCPUs (AMD EPYC).", "The learned potential PET-OMat, finite-difference Hessian to precondition DFT's relaxation (10 atoms): 10 s on 4 vCPUs (Intel Xeon).", "VASP, r²SCAN relaxation (10 atoms, 50 k-points, 2 steps): 80 s on 4 vCPUs (AMD EPYC).", "VASP, r²SCAN single point with band energies (10 atoms, 108 k-points, bands at 82 k-points): 2.9 min on 4 vCPUs (AMD EPYC).", "Together these used 28 vCPU-minutes."]}}